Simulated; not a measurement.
{"formula": "BaSnP2Se8", "space_group": "P-3", "property": "refractive index and optical absorption", "method": {"name": "r²SCAN+rVV10 by independent particles, moved to HSE06's gap, without excitons, local fields, phonons or spin–orbit coupling", "program": "dft", "known_error": "In our tests on 54 crystals with direct gaps over 1.2 eV, it missed the refractive index measured below the gap by 3% on average, while Abbe numbers were about a quarter too high, and absorption near the edge was often only half the measured."}, "notes": ["Local fields, which are strong in a molecule or a molecular ion, would lower the index most along its bonds, and can halve the birefringence."], "caution": "Some of these results are doubtful; see the notes after them.", "values": {"refractive_index_at_long_wavelengths": 3.13, "electronic_permittivity": 9.79, "refractive_index_at_589_nm": 3.06, "refractive_index_at_589_nm_by_polarisation": {"across c": 2.82, "along c": 3.54}, "birefringence_at_long_wavelengths": 0.052, "birefringence_at_589_nm": 0.711, "abbe_number": null, "onset_of_direct_absorption_at_1_per_μm_eV": 1.15, "onset_above_band_gap_eV": 0.52, "onset_of_direct_absorption_at_10_per_μm_eV": 1.46, "direct_absorption_at_589_nm_per_μm": 23, "efficiency_of_an_ideal_solar_cell_0.5_μm_thick_by_direct_absorption_percent": 15.2}, "structure": {"cell": {"a": 6.276, "c": 9.276}, "sites": [["Ba", "1a", 0, 0, 0], ["Sn", "1b", 0, 0, 0.5], ["P", "2d", "1/3", "2/3", 0.252], ["Se", "2d", "1/3", "2/3", 0.0204], ["Se", "6g", 0.0174, 0.3478, 0.6835]], "relaxed_in": "r²SCAN+rVV10", "starting_structure": "a calculated one from the Alexandria database"}, "ground_state": {"method": "r²SCAN+rVV10", "program": "dft", "energy_above_hull_meV_per_atom": 84, "magnetic_order": "none"}, "notes_on_the_results": {"notes": ["Every transition is moved up by 0.40 eV, which makes the least direct gap 0.84 eV, as in HSE06. The band gap in HSE06 is 0.63 eV, and without phonons nothing is absorbed between the two.", "The transition across r²SCAN+rVV10's least direct gap, at Γ, is weak: its Kane energy 2|p|²/m is 0.64 eV, as a mean over polarisations (0.96 across c and 0.00 along c). That is summed over the 2 transitions within about 0.03 eV of the lowest. The first transition at that point whose mean Kane energy is 1 eV or more lies 0.43 eV higher.", "Direct absorption that is under 1 per μm, but can still matter in a thick piece, begins at the least direct gap of 0.84 eV.", "Some polarisation reaches 1 per μm at 1.01 eV, and at 1.17 eV all of them do, a spread of 0.16 eV. By axis, it is first reached at 1.01 eV across c and 1.17 eV along c.", "Up to 8 eV, the mean ε₂, smoothed by 0.1 eV, has peaks of 6.0 at 2.0 eV, 11 at 4.6 eV and 8.3 at 5.9 eV.", "Light of 589 nm lies above the direct gap, so the index there is the real part of a complex one, which we haven't tested and which can change fast with the wavelength. The mean index doesn't rise from 656 nm to 486, where it is 3.29 and 2.94, so it has no Abbe number.", "Sunlight (AM1.5G) offers 61.2 mA/cm² above the band gap of 0.63 eV, of which a film 500 nm thick on a mirror, with no reflection at its front, absorbs 46.5 by direct transitions. With only the radiative loss of a perfect absorber with that gap, a film's efficiency would be 15.2%.", "Spin–orbit coupling, which is left out, narrows the least direct gap by 0.11 eV, and may move the onsets by as much.", "The onsets share the error of HSE06's gap. In our tests on 27 semiconductors to which it gave under 1 eV, HSE06 missed the measured gap by 0.2 eV on average.", "The remaining notes are on the crystal's structure and ground state.", "In r²SCAN+rVV10, a gap as narrow as this crystal's is often half the real one, or less."]}, "run_times": {"this_property": ["HSE06 single point with band energies, 2 runs (12 atoms, 48 k-points): 32 s (bands at 3 k-points) and 37 s (bands at 4 k-points) on 16 vCPUs (AMD EPYC).", "r²SCAN+rVV10 single point with independent-particle optics (12 atoms, 150 k-points, 75-point k-mesh for the optics, 144 bands, k·p interpolation between the k-points): 20 s on 16 vCPUs (AMD EPYC).", "r²SCAN+rVV10 single point with independent-particle optics (12 atoms, 150 k-points, 1 k-point for the optics, 21 empty bands): 15 s on 16 vCPUs (AMD EPYC).", "Together these used 28 vCPU-minutes."]}}